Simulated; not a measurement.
{"formula": "RbLi7Si2O8", "space_group": "C2/m", "property": "lattice thermal conductivity", "of": {"temperature_K": 300}, "method": {"name": "harmonic phonons by finite displacements in r²SCAN", "program": "Our DFT code for the forces and phonopy 4.13 for the interpolation, with our own scripts for the force constants and sums", "known_error": "In our tests of r²SCAN, 11 of 136 crystals with a measured structure had an imaginary mode, and in 7 crystals whose lowest mode was at 20i to 73i cm⁻¹, VASP's lay within 9 cm⁻¹ of it."}, "notes": ["Wavevectors q are in the reciprocal axes of the conventional cell.", "The remaining notes are on the crystal's structure and ground state.", "The gap in r²SCAN is typically 20 to 30% too narrow, by our tests."], "caution": "Some of these results are doubtful; see the notes after them.", "values": {"conductivity_W_per_m_K": null}, "structure": {"cell": {"a": 15.568, "b": 6.341, "c": 7.73, "beta": 90.54}, "sites": [["Rb", "4i", 0.2446, 0, 0.4689], ["Li", "2a", 0, 0, 0], ["Li", "2b", 0, 0.5, 0], ["Li", "4i", 0.0672, 0, 0.2897], ["Li", "4i", 0.3569, 0, 0.1343], ["Li", "8j", 0.0687, 0.2542, 0.633], ["Li", "8j", 0.1843, 0.2572, 0.1322], ["Si", "4i", 0.1468, 0, 0.861], ["Si", "4i", 0.4296, 0, 0.7066], ["O", "4i", 0.0522, 0, 0.7641], ["O", "4i", 0.1279, 0, 0.0697], ["O", "4i", 0.384, 0, 0.8975], ["O", "4i", 0.467, 0, 0.2506], ["O", "8j", 0.0984, 0.2831, 0.3944], ["O", "8j", 0.1965, 0.2172, 0.8063]], "relaxed_in": "r²SCAN", "starting_structure": "a calculated one from the Materials Project"}, "ground_state": {"method": "r²SCAN", "program": "our DFT code", "energy_above_hull_meV_per_atom": 0, "magnetic_order": "none"}, "notes_on_the_results": {"notes": ["No conductivity was calculated, since the Boltzmann equation needs every phonon to be real.", "There are imaginary modes at 3 of the 6 wavevectors that were calculated. The lowest calculated mode is 59i cm⁻¹ at q = (0, 0, 1/2). It has 54% of its kinetic energy on Li and 44% on O. Li moves furthest. So the crystal would distort at 0 K, unless zero-point motion prevents it. Heat can make such a structure stable, which harmonic phonons can't show."]}, "run_times": {"this_property": ["Our DFT code, r²SCAN single point, 279 runs: from 9 s (36 atoms, 48 k-points) to 33 s (72 atoms, 24 k-points) on 16 vCPUs (AMD EPYC), summing to 90 min.", "Our DFT code, r²SCAN DFPT permittivity and Born charges with their ground state (36 atoms, 30 k-points, further k-points of its own for the field's response): 20 s on 16 vCPUs (AMD EPYC).", "phonopy, phonon spectrum and thermal properties from given force constants (36 atoms): 18 s on 4 vCPUs (AMD EPYC).", "phonopy, phonon density of states from given force constants (36 atoms): 8 s on 4 vCPUs (AMD EPYC).", "Together these used 24 vCPU-hours."]}}